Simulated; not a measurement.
{"material": "P2₁/m MoTe₂(001) on Pm-3m NdCd(111)", "family": "joints between two conductors", "design": {"substrate": "NdCd", "film": "MoTe2 P2_1/m", "fit": 1}, "method": "One abrupt interface between two stoichiometric slabs in vacuum, at 0 K, with the film strained to the substrate. Indices are on the axes of each space group's standard setting. Each crystal was relaxed beforehand in r²SCAN+rVV10 in VASP. The learned potential PET-MAD ranked its faces and endings, and with D3 chose the arrangement, and but for magnetic metals and some other magnets set the film's thinning and inner displacements and each slab's far face, which DFT holds as they are. r²SCAN+rVV10 in our DFT code (PAW, 480 eV, dipole correction) relaxed up to 6 Å on each side of the interface, and the same atoms of each slab alone, for up to three pairs of endings. The values are those of the pair with the highest work of separation less the cost of its two cuts, which is the potential's less what the bare slabs gain in DFT.", "check_against_measurements": {"summary": "The works were compared with published values for 30 pairs. The 6 pairs of solid elements, whose values rest on estimated surface energies, were 0.27 J/m² off (root mean square), but the 24 of a metal on a carbide, nitride or boride, mostly measured as liquid drops and then raised by 28% (the median by which the solid metals' calculated surface energies exceed their liquids' measured surface tensions), were 1.3 J/m² too high on average, and their differences hardly beat predicting none (1.15 against 1.26 J/m²). The work functions of 41 faces, nearly all of elements, were 0.31 eV off, and 0.11 eV too low on average. Works between other compounds, and the distance, are unchecked. About a fifth of the library was added after this comparison: most of its magnets, ordered alloys and semimetals, every crystal of over 24 atoms, and those with Pr, Nd or a noble gas.", "properties": {"work of separation": {"bar": "missed, with an error in a change of 1.18 J/m², against a bar of 0.45 and 1.44 for predicting no change", "least_change_taken_as_resolved": "1.45 J/m²"}, "contact potential": {"bar": "missed, with an error in a change of 0.41 eV, against a bar of 0.30 and 0.82 for predicting no change", "least_change_taken_as_resolved": "0.45 eV"}}}, "warnings": ["The 4f electrons of Nd are held in the core, as for a trivalent atom, by pslibrary's PAW files with an added f projector that was set by agreement with VASP.", "Nothing tests how far the two crystals would react in time, or whether this interface could be grown. Other faces, endings or oxygen contents can give very different values."], "caution": "Some of these results are doubtful; see the notes after them.", "substrate": {"formula": "NdCd", "space_group": "Pm-3m", "lattice_lengths_A": [3.823, 3.823, 3.823], "face": "(111)", "cells_in_the_ending": 1, "outer_planes_before_relaxing": "Nd, Cd at 1.1 Å, Nd at 2.2 Å", "on_the_relaxed_bare_face": "each element's outermost atom lies at a depth of 0.0 Å for Nd and 0.9 Å for Cd", "bare_work_function_eV": 2.57}, "film": {"formula": "MoTe2", "space_group": "P2_1/m", "lattice_lengths_A": [6.331, 3.497, 14.167], "face": "(001)", "cells_in_the_ending": 1, "outer_planes_before_relaxing": "Te, Te at 0.6 Å, Mo₂ at 2.1 Å", "on_the_relaxed_bare_face": "each element's outermost atom lies at a depth of 0.0 Å for Te and 1.9 Å for Mo", "note": "The lattice lengths are the unstrained crystal's, and the bare levels the strained film's.", "bare_work_function_eV": 4.82}, "fit": "7 cells of MoTe₂(001) on 6 of NdCd(111), with [120] along [1-21], in 151.9 Å² and 156 atoms; the film is strained by +1.2% and −3.2% in the plane and +1.8% along its normal", "values": {"work_of_separation_J_per_m2": 1.28, "shortest_distance_across_A": 2.97, "contact_potential_eV": 2.25}, "standard_errors": {"work_of_separation_J_per_m2": 0.02, "contact_potential_eV": 0.58, "shortest_distance_across_A": 0.01}, "definitions": {"work_of_separation_J_per_m2": "The energy to part the interface into two relaxed slabs, with the film still strained.", "shortest_distance_across_A": "The shortest distance between an atom of the substrate and one of the film.", "contact_potential_eV": "The film's work function less the substrate's, on the bare faces that join.", "standard_errors": "Rough allowances for tied endings, a field in a slab, charge in r²SCAN's bands or a semimetal's gap on the k-mesh. They aren't statistical, and leave out the method's own error."}, "search": ["the learned potential PET-MAD, with D3's dispersion, relaxed 64 placings of 4 pairs of endings, and has a work of separation of 1.50 J/m² for this one", "NdCd ends, before relaxing and in one cell of its face, in Nd, Cd at 1.1 Å, Nd at 2.2 Å", "MoTe₂ ends, before relaxing and in one cell of its face, in Te, Te at 0.6 Å, Mo₂ at 2.1 Å", "the potential has no spin, and was given La in place of Nd"], "other_endings": ["in the same DFT with MoTe₂ ending in another arrangement of the same planes, which ranks 0.01 J/m² behind: contact potential +2.27 eV and work of separation 1.27 J/m², with a bare work function of 4.83 eV for MoTe₂ and Te–Nd nearest across (its joined cell's furthest atom, of Nd, moved 1.13 Å)", "in the same DFT with NdCd ending in Cd, Nd at 1.1 Å, Cd at 2.2 Å and MoTe₂ ending in another arrangement of the same planes, which ranks 0.09 J/m² behind: contact potential +1.09 eV and work of separation 1.24 J/m², with a bare work function of 3.73 eV for NdCd, a bare work function of 4.82 eV for MoTe₂ and Te–Cd nearest across (its joined cell's furthest atom, of Nd, moved 1.14 Å)", "another pair of endings ties with the first, in this ranking or in the potential's alone, so its values could have come first"], "bonding": "shortest distance across 2.97 Å (Te–Nd, the film's atom first); contacts within 1.17 times their covalent radii and 0.7 Å of both atoms' shortest: Te–Nd 12.5 per nm² at 2.97–3.50 Å", "structure": {"cell_A": [[0.0, 9.364, 0.0], [-16.218, 0.0, 0.0], [0.0, 0.0, 40.32]], "symbols": "Cd Nd Cd Nd Cd Nd Cd Nd Cd Nd Cd Nd Cd Nd Cd Nd Cd Nd Cd Nd Cd Nd Cd Nd Cd Nd Cd Nd Cd Nd Cd Nd Cd Nd Cd Nd Cd Nd Cd Nd Cd Nd Cd Nd Cd Nd Cd Nd Cd Nd Cd Nd Cd Nd Cd Nd Cd Nd Cd Nd Cd Nd Cd Nd Cd Nd Cd Nd Cd Nd Cd Nd Te Te Mo Mo Te Te Te Te Mo Mo Te Te Te Te Mo Mo Te Te Te Te Mo Mo Te Te Te Te Mo Mo Te Te Te Te Mo Mo Te Te Te Te Mo Mo Te Te Te Te Mo Mo Te Te Te Te Mo Mo Te Te Te Te Mo Mo Te Te Te Te Mo Mo Te Te Te Te Mo Mo Te Te Te Te Mo Mo Te Te Te Te Mo Mo Te Te", "substrate_atoms": 72, "positions_from_the_learned_potential_A": [[-10.82, 3.11, 7.36], [-8.12, 1.55, 8.19], [-10.82, 9.36, 9.14], [-10.82, 3.12, 10.53], [-8.11, 1.56, 11.55], [-10.81, -0.0, 12.79], [-10.81, 3.12, 13.89], [-8.08, 1.52, 15.13], [-10.9, 0.07, 16.5], [-10.64, 3.21, 17.4], [-8.16, 1.54, 18.6], [-11.57, 0.01, 19.98], [-13.52, 7.79, 7.36], [-10.82, 6.23, 8.19], [-13.52, 4.67, 9.14], [-13.52, 7.8, 10.53], [-10.81, 6.24, 11.55], [-13.52, 4.68, 12.79], [-13.52, 7.8, 13.89], [-10.74, 6.28, 15.01], [-13.36, 4.61, 16.28], [-13.62, 7.74, 17.16], [-10.96, 6.31, 18.33], [-13.8, 4.39, 19.78], [-5.41, 3.11, 7.36], [-2.71, 1.55, 8.19], [-5.41, 9.36, 9.14], [-5.41, 3.12, 10.53], [-2.7, 1.56, 11.55], [-5.41, -0.0, 12.79], [-5.41, 3.12, 13.89], [-2.77, 1.54, 14.87], [-5.29, 9.29, 16.47], [-5.44, 3.02, 17.64], [-2.75, 1.35, 18.02], [-5.1, 8.91, 19.95], [-8.11, 7.79, 7.36], [-5.41, 6.23, 8.19], [-8.12, 4.67, 9.14], [-8.11, 7.8, 10.53], [-5.41, 6.24, 11.55], [-8.11, 4.68, 12.79], [-8.11, 7.8, 13.89], [-5.45, 6.27, 14.9], [-7.96, 4.71, 16.35], [-8.17, 7.88, 17.36], [-5.25, 6.22, 18.08], [-7.77, 5.1, 19.83], [-0.0, 3.11, 7.36], [-13.52, 1.55, 8.19], [-0.01, 9.36, 9.14], [-0.0, 3.12, 10.53], [-13.52, 1.56, 11.55], [0.0, 0.0, 12.79], [0.0, 3.12, 13.89], [-13.46, 1.56, 14.84], [-0.0, 0.17, 16.2], [-0.08, 3.43, 17.07], [-13.49, 1.67, 17.91], [-16.18, 0.79, 19.47], [-2.71, 7.79, 7.36], [-0.01, 6.23, 8.19], [-2.71, 4.67, 9.14], [-2.71, 7.8, 10.53], [-0.0, 6.24, 11.55], [-2.7, 4.68, 12.79], [-2.7, 7.8, 13.89], [-0.0, 6.26, 14.98], [-2.97, 4.57, 16.26], [-2.51, 7.61, 17.15], [-16.15, 6.4, 18.56], [-2.19, 4.12, 19.73], [-11.33, 8.75, 32.96], [-7.84, 8.06, 32.42], [-10.64, 1.13, 31.0], [-10.12, 7.7, 30.8], [-12.93, 0.76, 29.4], [-9.43, 0.08, 28.83], [-12.12, 2.32, 25.77], [-11.06, 8.44, 25.48], [-12.98, 0.45, 23.89], [-8.89, 8.7, 23.81], [-10.61, 1.12, 22.66], [-9.46, 7.17, 21.59], [-9.02, 2.06, 32.96], [-5.52, 1.37, 32.42], [-8.33, 3.8, 31.0], [-7.81, 1.01, 30.8], [-10.61, 3.44, 29.4], [-7.11, 2.75, 28.83], [-9.78, 5.18, 25.95], [-8.52, 1.74, 25.27], [-10.38, 3.49, 24.02], [-6.19, 2.25, 23.64], [-8.2, 3.66, 22.46], [-7.33, 0.47, 21.92], [-13.65, 6.08, 32.96], [-10.15, 5.39, 32.42], [-12.96, 7.82, 31.0], [-12.44, 5.02, 30.8], [-15.24, 7.45, 29.4], [-11.75, 6.77, 28.83], [-14.53, 9.1, 25.93], [-13.23, 5.67, 25.26], [-14.99, 7.41, 23.94], [-10.91, 6.31, 23.77], [-12.85, 7.61, 22.27], [-11.6, 4.42, 21.9], [-2.06, 0.72, 32.96], [-14.79, 0.04, 32.42], [-1.38, 2.47, 31.0], [-0.85, 9.04, 30.8], [-3.66, 2.1, 29.4], [-0.16, 1.42, 28.83], [-2.97, 3.85, 25.87], [-1.67, 0.56, 25.43], [-3.39, 2.23, 23.83], [-15.7, 0.79, 23.68], [-1.24, 2.33, 22.18], [-0.1, 8.25, 21.83], [-15.97, 3.4, 32.96], [-12.47, 2.71, 32.42], [-15.28, 5.14, 31.0], [-14.76, 2.35, 30.8], [-1.34, 4.78, 29.4], [-14.06, 4.09, 28.83], [-0.49, 6.31, 25.79], [-15.67, 3.07, 25.28], [-1.4, 4.55, 23.84], [-13.42, 3.3, 23.68], [-15.27, 5.02, 22.49], [-13.96, 1.63, 21.58], [-4.38, 7.41, 32.96], [-0.89, 6.73, 32.42], [-3.69, 9.16, 31.0], [-3.17, 6.36, 30.8], [-5.98, 8.79, 29.4], [-2.48, 8.1, 28.83], [-5.07, 1.01, 25.69], [-4.06, 7.02, 25.21], [-6.01, 8.54, 23.86], [-1.65, 7.7, 23.88], [-3.6, 9.19, 22.61], [-2.63, 6.05, 22.0], [-6.7, 4.74, 32.96], [-3.2, 4.05, 32.42], [-6.01, 6.48, 31.0], [-5.49, 3.68, 30.8], [-8.29, 6.12, 29.4], [-4.8, 5.43, 28.83], [-7.51, 7.73, 25.89], [-6.38, 4.39, 25.34], [-8.19, 6.03, 23.88], [-4.3, 4.66, 23.63], [-5.98, 6.4, 22.15], [-4.9, 3.04, 21.24]], "relaxed_positions_A": [[-10.82, 3.11, 7.36], [-8.12, 1.55, 8.19], [-10.82, 9.36, 9.14], [-10.82, 3.12, 10.53], [-8.11, 1.56, 11.55], [-10.81, 0.0, 12.79], [-10.81, 3.12, 13.89], [-8.1, 1.55, 14.97], [-10.87, 0.08, 16.28], [-10.68, 3.22, 17.26], [-8.16, 1.57, 18.38], [-11.64, -0.04, 19.64], [-13.52, 7.79, 7.36], [-10.82, 6.23, 8.19], [-13.52, 4.67, 9.14], [-13.52, 7.8, 10.53], [-10.81, 6.24, 11.55], [-13.52, 4.68, 12.79], [-13.52, 7.8, 13.89], [-10.78, 6.3, 14.91], [-13.4, 4.65, 16.12], [-13.59, 7.75, 17.07], [-10.91, 6.31, 18.18], [-13.91, 4.4, 19.51], [-5.41, 3.11, 7.36], [-2.71, 1.55, 8.19], [-5.41, 9.36, 9.14], [-5.41, 3.12, 10.53], [-2.7, 1.56, 11.55], [-5.41, 0.0, 12.79], [-5.41, 3.12, 13.89], [-2.74, 1.56, 14.82], [-5.31, 9.3, 16.17], [-5.48, 2.98, 17.31], [-2.81, 1.33, 17.95], [-5.2, 8.83, 19.61], [-8.11, 7.79, 7.36], [-5.41, 6.23, 8.19], [-8.12, 4.67, 9.14], [-8.11, 7.8, 10.53], [-5.41, 6.24, 11.55], [-8.11, 4.68, 12.79], [-8.11, 7.8, 13.89], [-5.41, 6.25, 14.78], [-7.98, 4.74, 16.13], [-8.13, 7.87, 17.18], [-5.27, 6.11, 17.91], [-7.75, 5.08, 19.58], [-0.0, 3.11, 7.36], [-13.52, 1.55, 8.19], [-0.01, 9.36, 9.14], [-0.0, 3.12, 10.53], [-13.52, 1.56, 11.55], [0.0, 0.0, 12.79], [0.0, 3.12, 13.89], [-13.5, 1.54, 14.78], [-0.05, 0.02, 16.07], [-0.04, 3.25, 16.89], [-13.46, 1.7, 17.82], [-16.19, 0.88, 19.26], [-2.71, 7.79, 7.36], [-0.01, 6.23, 8.19], [-2.71, 4.67, 9.14], [-2.71, 7.8, 10.53], [-0.0, 6.24, 11.55], [-2.7, 4.68, 12.79], [-2.7, 7.8, 13.89], [-0.01, 6.26, 14.88], [-2.91, 4.62, 16.16], [-2.62, 7.68, 17.11], [-16.2, 6.28, 18.17], [-2.22, 4.04, 19.49], [-11.52, 8.92, 32.83], [-8.02, 8.24, 32.29], [-10.83, 1.3, 30.87], [-10.31, 7.87, 30.67], [-13.11, 0.94, 29.27], [-9.61, 0.25, 28.71], [-12.26, 2.43, 25.71], [-11.03, 8.48, 25.17], [-12.88, 0.7, 23.7], [-8.84, 8.75, 23.53], [-10.56, 1.09, 22.26], [-9.44, 7.21, 21.33], [-9.2, 2.24, 32.83], [-5.71, 1.55, 32.29], [-8.51, 3.98, 30.87], [-7.99, 1.18, 30.67], [-10.8, 3.61, 29.27], [-7.3, 2.93, 28.71], [-9.78, 5.12, 25.61], [-8.63, 1.76, 25.04], [-10.65, 3.3, 23.77], [-6.28, 2.33, 23.45], [-8.32, 3.77, 22.29], [-7.28, 0.57, 21.63], [-13.84, 6.25, 32.83], [-10.34, 5.56, 32.29], [-13.15, 7.99, 30.87], [-12.63, 5.2, 30.67], [-15.43, 7.63, 29.27], [-11.93, 6.94, 28.71], [-14.49, 9.17, 25.68], [-13.22, 5.76, 25.0], [-15.0, 7.51, 23.69], [-10.87, 6.31, 23.49], [-12.81, 7.73, 22.11], [-11.7, 4.45, 21.66], [-2.25, 0.9, 32.83], [-14.97, 0.21, 32.29], [-1.56, 2.64, 30.87], [-1.04, 9.21, 30.67], [-3.85, 2.28, 29.27], [-0.35, 1.59, 28.71], [-3.0, 3.86, 25.64], [-1.73, 0.58, 25.12], [-3.52, 2.21, 23.6], [-15.68, 0.83, 23.47], [-1.27, 2.42, 22.02], [-0.08, 8.34, 21.55], [-16.15, 3.57, 32.83], [-12.66, 2.89, 32.29], [-15.46, 5.32, 30.87], [-14.94, 2.52, 30.67], [-1.53, 4.95, 29.27], [-14.25, 4.26, 28.71], [-0.5, 6.43, 25.55], [-15.75, 3.13, 25.09], [-1.44, 4.66, 23.64], [-13.52, 3.37, 23.52], [-15.28, 5.1, 22.23], [-14.01, 1.72, 21.39], [-4.57, 7.59, 32.83], [-1.07, 6.9, 32.29], [-3.88, 9.33, 30.87], [-3.36, 6.53, 30.67], [-6.16, 8.96, 29.27], [-2.66, 8.28, 28.71], [-5.16, 1.11, 25.53], [-4.05, 7.13, 24.96], [-6.01, 8.69, 23.65], [-1.66, 7.74, 23.55], [-3.61, 9.21, 22.24], [-2.61, 6.08, 21.67], [-6.88, 4.91, 32.83], [-3.39, 4.22, 32.29], [-6.2, 6.65, 30.87], [-5.67, 3.86, 30.67], [-8.48, 6.29, 29.27], [-4.98, 5.6, 28.71], [-7.52, 7.81, 25.68], [-6.39, 4.52, 25.11], [-8.14, 6.17, 23.65], [-4.25, 4.77, 23.41], [-5.97, 6.47, 21.95], [-4.86, 3.14, 21.24]], "largest_force_eV_per_A": 0.046}, "notes_on_the_results": {"warnings": ["MoTe₂ has few states at its Fermi level, which its faces, strain or doping can therefore move, and it's calculated without spin–orbit coupling."]}, "run_times": ["structure search with the learned potential PET-MAD and D3 (156 atoms): 299 s on 16 vCPUs (AMD EPYC).", "r²SCAN+rVV10 relaxation of a slab in our DFT code, 9 runs (72 to 156 atoms): 217 to 3,965 s each on 16 vCPUs (Intel Xeon).", "r²SCAN+rVV10 single point of a slab in our DFT code, 3 runs (156 atoms): 534 to 817 s each on 60 vCPUs (AMD EPYC, Intel Xeon).", "r²SCAN+rVV10 single point of a slab in our DFT code, 5 runs (72 to 84 atoms): 221 to 508 s each on 16 vCPUs (AMD EPYC, Intel Xeon)."]}